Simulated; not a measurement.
{"formula": "Fe2Ni9Sb", "space_group": "P4/mmm", "property": "magnetic ground state among collinear orders", "method": {"name": "r²SCAN", "program": "dft", "known_error": "On metals of V to Ni other than oxides and halides in our tests, it told rightly whether a magnet has a net moment or is an antiferromagnet in 82 of 96, made strong magnets' net moments 14% too large on average, and gave moments to 13 of 22 that have no magnetic order. Its competing phases and elements may have used any of our builds. Put on one zero, their energies agreed within 0.13 meV per atom in nine of ten, but about one magnetic run in fifty ended in another state."}, "notes": ["The moments are spins alone, and a site's is that within a sphere whose radius is about 0.4 of its atom's shortest bond.", "A label such as Ni2 counts that element's sites, in the structure's order.", "The values with spin–orbit coupling rest on a further run, with no atom moved and the spins started along c. All the others leave it out.", "r²SCAN puts the magnetic metals Cr, Fe and Co too low in energy beside many of their compounds, so one that has been made can seem unstable, most of all where that element is among its competing phases.", "Plain r²SCAN's moments in the antiferromagnetic metals that we tested were about right where the measured ones are large, but 1 to 2 μB too high where those are about 2 μB or less. Plain r²SCAN also gives moments, small or large, to many metals that have no magnetic order."], "caution": "Some of these results are doubtful; see the notes after them.", "values": {"magnetic_order": "antiferromagnetic", "kind_of_order_is_decided_in_this_method": false, "net_moment_μB_per_formula_unit": 0.0, "site_moments_μB": {"Fe": [3.23, -3.23], "Ni2": [0.81, -0.81], "Ni3": [0.78, -0.78], "Ni4": [0.57, -0.57]}, "with_spin_orbit": {"sizes_of_spin_moments_μB": {"Fe": 3.23, "Ni": {"from": 0.0, "to": 0.8}}}, "without_it_on_the_same_k_points": {"sizes_of_spin_moments_μB": {"Fe": 3.23, "Ni": {"from": 0.0, "to": 0.81}}}, "list_of_orders": [{"order": "the ground state's order (spins opposed in none of the Fe–Fe pairs at 3.41 Å, none at 3.59 Å and all at 7.28 Å)", "energy_meV_per_magnetic_atom": -3.0}, {"order": "parallel spins", "energy_meV_per_magnetic_atom": 0}, {"order": "spins opposed in all of the Fe–Fe pairs at 3.41 Å, none at 3.59 Å and all at 7.28 Å", "energy_meV_per_magnetic_atom": 39}, {"order": "spins opposed in all of the Fe–Fe pairs at 3.41 Å, none at 3.59 Å and none at 7.28 Å", "energy_meV_per_magnetic_atom": 42}]}, "structure": {"cell": {"a": 3.587, "c": 10.686}, "sites": [["Fe", "2g", 0, 0, 0.3405], ["Ni", "1c", 0.5, 0.5, 0], ["Ni", "2e", 0, 0.5, 0.5], ["Ni", "2h", 0.5, 0.5, 0.3387], ["Ni", "4i", 0, 0.5, 0.1803], ["Sb", "1a", 0, 0, 0]], "relaxed_in": "r²SCAN", "starting_structure": "a calculated one from the Alexandria database"}, "ground_state": {"method": "r²SCAN", "program": "dft", "energy_above_hull_meV_per_atom": 27}, "notes_on_the_results": {"notes": ["By their coarse meshes of k-points, the list's energies can be several meV off.", "The magnetic order is undecided, since the lowest states are too close to rank with confidence. One of them has a net moment of 11.5 μB per formula unit, and the values are for another. Spins are parallel out to 3.59 Å, and opposed in all of the Ni4–Ni4 pairs at 3.85 Å and in none of the Ni2–Ni4 pairs at 4.25 Å.", "This is the lowest state found from 14 collinear starts. The list's distances and energies, per magnetic atom, are from rougher runs with fewer k-points, on the structure relaxed from parallel spins. With the full k-points, and relaxed only where that promised a gain, this state lies 2.1 meV per magnetic atom below parallel spins. Relaxing this order promised next to no gain, so its structure is the one to which the parallel start relaxed. The list leaves out further states, from +71 up. The atoms that count as magnetic here are all of the Fe and 8/9 of the Ni."]}}